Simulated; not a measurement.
{"formula": "Ni12PtSb3", "space_group": "P4/mmm", "property": "magnetocrystalline anisotropy and orbital moments", "method": {"name": "r²SCAN with spin–orbit coupling, in the projected form, by second variation, summed by tetrahedra, without the spins' canting", "program": "dft", "known_error": "On 20 ferromagnetic metals in our tests, given their measured structures and orders, it had the measured easy direction for 16 and the anisotropy constant within a factor of two for 10, but another order can reverse its sign. r²SCAN has no unique form for spins that can tilt. On 60 random magnets with small cells, in the DFT code but with smearing, older PAW data and coarser k-meshes, the spin–orbit part in its multicollinear form, which we trust less, differed from the projected form's by a median of 21%, and had the other sign for 6."}, "notes": ["With so heavy an element, second variation can be a third off a self-consistent result.", "The anisotropy is for 0 K, and includes the dipolar energy. We haven't tested the orbital moments against measurements.", "An element's sites are numbered as they come in the structure.", "The remaining notes are on the crystal's structure and ground state.", "r²SCAN can give a metal moments that are too large, or that the real one lacks, and can choose the wrong order."], "caution": "Some of these results are doubtful; see the notes after them.", "structure": {"cell": {"a": 3.674, "c": 14.695}, "sites": [["Ni", "1a", 0, 0, 0], ["Ni", "1b", 0, 0, 0.5], ["Ni", "2g", 0, 0, 0.2519], ["Ni", "4i", 0, 0.5, 0.1214], ["Ni", "4i", 0, 0.5, 0.3745], ["Pt", "1c", 0.5, 0.5, 0], ["Sb", "1d", 0.5, 0.5, 0.5], ["Sb", "2h", 0.5, 0.5, 0.2448]], "relaxed_in": "r²SCAN", "starting_structure": "a calculated one from the Alexandria database"}, "values": {"anisotropy_constant_MJ_per_m3": 0.058, "anisotropy_energy_meV_per_magnetic_atom": 0.014, "easy_axis": "c", "direction_is_clear_of_the_k_point_error": false, "spin_magnetisation_T": 0.11, "orbital_moments_μB": {"spins along c": {"Ni1": -0.028, "Ni2": -0.001, "Ni3": 0.001, "Ni4": 0.036, "Ni5": 0.015, "Pt": 0.126}, "spins along a": {"Ni1": 0.039, "Ni2": 0.003, "Ni3": 0.006, "Ni4": 0.011, "Ni5": 0.008, "Pt": 0.125}}}, "ground_state": {"method": "r²SCAN", "program": "dft", "energy_above_hull_meV_per_atom": 55, "magnetic_order": "ferromagnetic", "kind_of_order_is_decided_in_this_method": false}, "notes_on_the_results": {"notes": ["Spin–orbit coupling is added to the collinear state by second variation. In r²SCAN the spin moments within atomic spheres are Ni1 0.73, Ni3 −0.06, Ni4 0.46, Ni5 −0.13, Pt 0.26 μB.", "The easy axis comes out as c. Spins at right angles to it, along a, cost 0.014 meV per magnetic atom more, so K = 0.058 MJ/m³, to within about 0.188 from the k-points and how they are summed. K is too near its error, so which direction is easier isn't settled.", "In meV per magnetic atom, the energy along a less that along c is made of +0.112 from spin–orbit coupling in second variation with smearing, −0.093 from removing the smearing and −0.004 from the dipolar fields between the atoms (without a sample's shape). Half the change in each element's spin–orbit energy is Ni −0.014, Pt +0.065, Sb +0.001. That splits what two elements cause together equally between them, and would add up to the first part if second order were exact. Here the shares add up to +0.053, which is far from it, so they are at best a rough guide to which element causes the anisotropy.", "Orbital moments are means over a site's atoms, projected on orthogonalised (Löwdin) atomic orbitals, in second variation, and positive where parallel to the atom's spin.", "The anisotropy field 2|K|/M would be 1.26 T and the hardness 2.35, but no field, magnetic hardness or energy product is given as a value, since K's sign isn't settled.", "The dipolar part is summed over the spin density of the run without spin–orbit coupling. It leaves out each atom's field on itself, taking an atom to be all the points that lie nearest to it.", "In its projected form, r²SCAN sees the spin density only along the direction that is being tested, so a tilt of the spins away from that direction has no exchange field. Symmetry lets the spins cant when they lie along some of these directions. The projected form leaves out the energy of that canting, which can exceed the whole anisotropy, and reverse its sign.", "By the DFT code's own check, second variation's spin–orbit part may be off even in sign, through terms of higher order in the coupling or too coarse a k-mesh.", "The finest k-mesh has 5,400 points. The directions' energies are summed on it by tetrahedra, which have no smearing but converge more slowly with the k-mesh. The density, the spin and orbital moments and the elements' shares have a Gaussian smearing of 0.1 eV. The PAW data and the cutoff, of 627 eV, are the defaults of the DFT code.", "The remaining notes are on the crystal's structure and ground state.", "The magnetic order is undecided, since the lowest states are too close to rank with confidence."]}, "run_times": {"this_property": ["r²SCAN single point (16 atoms, 200 k-points, spin-polarised): 1.9 min on 8 vCPUs (Intel Xeon).", "NumPy and SciPy, dipolar sum over the spin density: 12 s on 8 vCPUs (Intel Xeon).", "r²SCAN single point with force-theorem magnetic anisotropy, continued from the converged state, 2 runs (16 atoms, 200 k-points, spin-polarised): 6.9 min (1,600-point k-mesh for the non-self-consistent bands) and 18 min (5,400-point k-mesh for the non-self-consistent bands) on 8 vCPUs (Intel Xeon).", "Together these used 3.6 vCPU-hours."]}}